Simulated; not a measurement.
{"formula": "K5AuO2Te", "space_group": "P4/mmm", "property": "relaxed structure and formation energy", "method": {"name": "r²SCAN+rVV10", "program": "dft"}, "notes": ["A learned potential took the relaxation's first steps, and DFT finished it. No distortion of lower symmetry was looked for, except any that an order of spins or orbitals brings, so the crystal may be unstable against one.", "The values with spin–orbit coupling rest on a further run, with no atom moved. All the others leave it out.", "The hull is built from a list of measured and predicted phases of these elements, in the same method. Most of those were relaxed by a learned potential and then loosely by DFT, which in a few left the potential's cell as it was.", "In our tests the cohesive energies of 22 transition metals missed by 0.4 eV per atom on average, and a compound carries its elements' errors in proportion.", "A label such as K1 counts that element's sites, in the structure's order.", "The formation energy is relative to bcc K, fcc Au, O₂ molecules and trigonal Te.", "Our list of phases has no other structure of this formula, so none was compared.", "In our tests on compounds of Rh, Ir, Pd, Pt or Au with oxygen or a halogen, the gap in r²SCAN+rVV10 was typically 30 to 50% narrower than HSE06's, which may itself be too wide.", "With spin–orbit coupling a gap in r²SCAN+rVV10 is usually too narrow, so it needn't be nearer the real one than the gap without."], "structure": {"cell": {"a": 5.337, "c": 9.182}, "sites": [["K", "1a", 0, 0, 0], ["K", "4i", 0, 0.5, 0.2611], ["Au", "1b", 0, 0, 0.5], ["O", "2g", 0, 0, 0.2823], ["Te", "1c", 0.5, 0.5, 0]], "relaxed_in": "r²SCAN+rVV10", "before_relaxation": {"source": "a calculated one from the Open Quantum Materials Database", "space_group": "P4/mmm", "cell": {"a": 5.388, "c": 9.235}, "sites": [["K", "1a", 0, 0, 0], ["K", "4i", 0, 0.5, 0.2604], ["Au", "1b", 0, 0, 0.5], ["O", "2g", 0, 0, 0.2812], ["Te", "1c", 0.5, 0.5, 0]]}}, "values": {"formation_energy_eV_per_atom": -1.213, "energy_above_hull_meV_per_atom": 0, "cohesive_energy_eV_per_atom": 3.06, "band_gap_eV": 1.39, "gap_is_direct": false, "least_direct_gap_eV": 1.5, "density_g_per_cm3": 3.5, "volume_Å3_per_atom": 29.06, "magnetic_order": "none", "formation_energy_with_spin_orbit_eV_per_atom": -1.211, "band_gap_with_spin_orbit_eV": 1.25, "least_direct_gap_with_spin_orbit_eV": 1.44, "dimensions_of_bonding": 3, "is_polar": false, "nearest_neighbours_Å": {"Au–O": 2.0, "K–O": 2.59, "K–Te": 3.59}, "neighbours": {"K1": "2 O at 2.59 Å (180° apart), 8 K at 3.59 Å and 4 Te at 3.77 Å [KO₂Te₄ octahedron]", "K2": "2 O at 2.68 Å (172° apart), 2 Au at 3.45 Å, 2 K at 3.59 Å and 2 Te at 3.59 Å", "Au": "2 O at 2.00 Å (180° apart)", "O": "1 Au at 2.00 Å and 5 K (1 at 2.59 and 4 at 2.68 Å) [OAuK₅ octahedron, angles 86 to 94°]", "Te": "12 K (8 at 3.59 and 4 at 3.77 Å) [TeK₁₂ cuboctahedron]"}, "lowest_mixture_of_other_formulas": [{"formula": "K6OTe2", "space_group": "P-3m1", "share_of_atoms": 0.468, "formation_energy_eV_per_atom": -1.239, "structure_is_from": "Alexandria"}, {"formula": "K3AuO2", "space_group": "P4_12_12", "share_of_atoms": 0.383, "formation_energy_eV_per_atom": -1.182, "structure_is_by_analogy": true}, {"formula": "K6TeO6", "space_group": "P2_1/c", "share_of_atoms": 0.092, "formation_energy_eV_per_atom": -1.595, "structure_is_by_analogy": true}, {"formula": "KAu5", "space_group": "P6/mmm", "share_of_atoms": 0.057, "formation_energy_eV_per_atom": -0.206, "structure_is_from": "the Materials Project"}], "energy_above_that_mixture_meV_per_atom": -21}, "notes_on_the_results": {"notes": ["The relaxed crystal is itself among the listed phases, one from OQMD.", "No moments survive from a start with parallel spins.", "The band gap is indirect, from Z to X. The least direct gap lies at X."], "on_the_method": {"known_error": "On compounds with a large volume per atom in our tests, it missed measured formation enthalpies by 0.06 eV per atom and volumes by 1.7% on average. Its competing phases and elements may have used any of our builds. Put on one zero, their energies agreed within 0.13 meV per atom in nine of ten, but about one magnetic run in fifty ended in another state."}}, "run_times": {"relaxation_and_ground_state": ["The learned potential PET-MAD, first guess at the structure, which DFT may not use (9 atoms): 9 s on 4 vCPUs (Intel Xeon).", "r²SCAN+rVV10 single point, 3 runs (9 atoms): from 12 s (36 k-points, spin-polarised) to 14 s (36 k-points) on 4 vCPUs (Intel Xeon), summing to 39 s.", "r²SCAN+rVV10 relaxation (9 atoms, 36 k-points, 5 steps): 15 s on 4 vCPUs (Intel Xeon).", "r²SCAN+rVV10 single point with band energies, 2 runs (9 atoms, 36 k-points): 14 s (bands at 19 k-points) and 16 s (bands at 45 k-points) on 4 vCPUs (Intel Xeon).", "r²SCAN+rVV10+SOC single point with band energies, 2 runs (9 atoms, 36 k-points): 8 s (bands at 12 k-points) and 13 s (with a search for the band edges over many further k-points) on 16 vCPUs.", "Together these used 12 vCPU-minutes."]}}